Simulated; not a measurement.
{"formula": "TiO2", "space_group": "P4_2/mnm", "property": "point defect", "of": {"defect": "interstitial Ar"}, "method": {"name": "DD-RSH-CAM supercell at one k-point, with the atoms relaxed from where r²SCAN left them after a search in PBEsol, and corrected for its size, with r²SCAN's changes of energy in a larger supercell of 192 atoms", "program": "VASP 6.6.1, with our DFT code for the band gap and the permittivities, and pydefect 0.10.1 for the correction", "known_error": "This sort of defect wasn't checked systematically, but donors' levels deeper than 0.1 eV were 0.4 eV from measured ones on average, and anion vacancies' 0.2 eV; those tests had no larger supercell and no relaxation in the hybrid. This method failed a later check on impurities of many sorts, though it would have passed without the cases in Ge. It missed 6 of 24 measured levels, and we allowed at most a fifth. With each missed one put at a band edge, it was off by 19% of the gap on average, and a guess of mid-gap by 28%. That leaves out 82 more, which it hadn't settled or hadn't been run for. Of the 17 in hosts other than Ge it missed 3, and was off by 14%, against that guess's 25%."}, "notes": ["Charges from +2 to −2 were calculated, in a supercell of 78 atoms whose images lie 9.7 Å apart. There, at one mean-value k-point, away from Γ, VASP relaxed 14 defect structures with PBEsol, and then, with r²SCAN, the best at each charge that the defect held. A relaxation stops, often at its first step in the second functional, once it is predicted to gain under 4 meV more in the first or 8 meV in the second, and that gain is counted. One that runs out of steps may have up to 50 meV left. The size correction (after Kumagai and Oba) uses a static permittivity of over 200.", "The remaining notes are on the crystal's structure and ground state.", "A real form can lie above another if it is made at high pressure or temperature. DFT can also misrank two forms, as r²SCAN puts rutile above anatase, and hcp Co above bcc.", "The gap in r²SCAN is typically 20 to 30% too narrow, by our tests."], "caution": "Some of these results are doubtful; see the notes after them.", "values": {"host_band_gap_eV": 4.07, "stable_charges": null, "transition_levels": [{"charges": "+2/0", "above_valence_band_eV": null, "below_conduction_band_eV": null}]}, "structure": {"cell": {"a": 4.597, "c": 2.954}, "sites": [["Ti", "2a", 0, 0, 0], ["O", "4f", 0.3046, 0.3046, 0]], "relaxed_in": "r²SCAN", "starting_structure": "a measured one from the Crystallography Open Database"}, "ground_state": {"method": "r²SCAN", "program": "our DFT code", "energy_above_hull_meV_per_atom": 14, "magnetic_order": "none"}, "notes_on_the_results": {"notes": ["Where this defect is positive, the Ar atom itself probably stays neutral, and the carriers lie mostly on the host's atoms, so those levels aren't Ar's own. It wasn't tested whether the same distortion would hold them without the Ar, and no barrier to it was calculated.", "VASP then relaxed the perfect cell and two of the defect's structures in DD-RSH-CAM, on the same lattice. The perfect cell's atoms moved by up to 0.01 Å, which gained 0.06 eV, and the defect's structures were given the same moves beforehand. The valence-band top is the perfect cell's highest level, moved by r²SCAN's step from its k-point to the true top. The gap of 4.07 eV is DD-RSH-CAM's by our DFT code on r²SCAN's structure, plus the 0.02 eV by which relaxing widened it at the cell's k-point. DD-RSH-CAM's share of exact exchange falls from 100% at short range to 14% at long range, which is the inverse of the crystal's electronic permittivity, and is half way between at 0.3 Å. Where a band edge is made of d levels whose shell isn't full, DD-RSH-CAM's gap can be far too wide: by 1 to 3 eV in the monoxides from MnO to NiO (Liu et al., 2020, J. Phys.: Condens. Matter 32, 015502). In our tests it is 0.7 eV too wide in TiO₂, whose shell is empty, and in LiCoO₂, whose cobalt has no moment, it is 6.5 eV where HSE06 gives 4.2.", "With r²SCAN, VASP also relaxed the states that are stable or nearly so in a larger supercell, of 192 atoms whose images lie 13.0 Å apart, and corrected them likewise. That changed their energies by +0.08 eV at +2 and +0.14 eV at 0. DD-RSH-CAM wasn't run in that cell, and its energies at those charges are given the same changes.", "As the Fermi level rises through the gap, the defect's charge seems to go from +2 to 0. (+2/0) isn't settled: at a charge of +1, its electron might trap itself in so polar a crystal, and no distortion that would trap it was calculated. Whatever that state's energy, the charges +2 and 0 cross 2.45 eV above the valence-band top and 1.62 eV below the conduction-band bottom. The charge of 0 may not be stable at all, since the state at a charge of +1 may lie lower. No negative state was found to be stable in the gap.", "Counting from the valence-band top, the study from r²SCAN's energies, in HSE06's gap of 3.4 eV, has (+2/0) unsettled at 1.85 eV.", "At a charge of 0, it has 7 O at 2.34 to 2.86 Å and 2 Ti at 2.82 to 2.85 Å, and one Ti atom has moved 1.8 Å away from it. At a charge of +2, it has 10 O at 2.53 to 2.98 Å and 2 Ti at 2.56 to 2.62 Å, and one O atom has moved 2.0 Å away from it.", "The defect's own relaxation in DD-RSH-CAM gained 0.13 eV at +2 and 0.12 eV at 0.", "Only its likeliest places were calculated, so a lower one may have been missed. At a charge of +2 it has pushed one O so far that it may have taken that atom's site, and left that atom as the interstitial. The two may then cost less apart. Only the nearest neighbours are listed, so longer bonds may be left out.", "This defect has settled charges or levels only in r²SCAN, so no other functional confirms them.", "The remaining notes are on the crystal's structure and ground state.", "The crystal lies 14 meV per atom above another structure of this formula, a measured one (COD 7206075) in space group I4_1/amd."]}, "run_times": {"this_property": ["Our DFT code, r²SCAN DFPT permittivity and Born charges with their ground state (6 atoms, 216 k-points, further k-points of its own for the field's response): 11 s on 4 vCPUs (AMD EPYC).", "Our DFT code, RPA@r²SCAN dielectric matrix at one q-point with its ground state (6 atoms, 8 k-points, 560 empty bands, 150 eV screening cutoff): 6 s on 4 vCPUs (AMD EPYC).", "Our DFT code, DD-RSH-CAM single point (6 atoms, 200 k-points): 11 s on 16 vCPUs (AMD EPYC).", "Our DFT code, DD-RSH-CAM's screened stand-in single point with band energies (6 atoms, 200 k-points, bands at 3 k-points): 23 s on 16 vCPUs (AMD EPYC).", "Our DFT code, r²SCAN single point (6 atoms, 144 k-points): 5 s on 4 vCPUs (AMD EPYC).", "Our DFT code, HSE06 single point with band energies (6 atoms, 200 k-points, bands at 3 k-points): 17 s on 16 vCPUs (AMD EPYC).", "Our DFT code, r²SCAN single point with band energies (6 atoms, 490 k-points, bands at 4 k-points): 9 s on 4 vCPUs (Intel Xeon).", "Our DFT code, r²SCAN DFPT Γ-point phonons, permittivity and Born charges with their ground state (6 atoms, 216 k-points, further k-points of its own for the field's response): 23 s on 4 vCPUs (AMD EPYC).", "Our DFT code, r²SCAN DFPT Γ-point phonons with their ground state (6 atoms, 882 k-points): 14 s on 16 vCPUs (AMD EPYC).", "pydefect, finite-size charge corrections, 15 runs: 2 to 3 s each on 4 vCPUs (AMD EPYC), summing to 33 s.", "Its runs, timed or not, include those on the perfect crystal, and the semilocal search for the defect's structures."]}}